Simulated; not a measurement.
{"formula": "Ba2PdAu7", "space_group": "P-4m2", "property": "Mössbauer parameters", "of": {"nucleus": "197Au"}, "method": {"name": "r²SCAN", "program": "our DFT code", "known_error": "Those of linear gold(I) were 11 to 38% too small, and those of square-planar gold(III) up to 1.9 mm/s off, most of all where the measured one is near zero."}, "notes": ["Spin–orbit coupling is left out, which can move the gradients at and beside Au. In our tests it moved some heavy elements' by next to nothing, and Bi's in Bi₂Se₃ by over half.", "The line was fitted to shifts from −1.47 to +2.45 mm/s, so one outside that range may be further off."], "structure": {"cell": {"a": 4.414, "c": 12.12}, "sites": [["Ba", "2g", 0, 0.5, 0.2452], ["Pd", "1a", 0, 0, 0], ["Au", "1b", 0.5, 0.5, 0], ["Au", "1c", 0.5, 0.5, 0.5], ["Au", "1d", 0, 0, 0.5], ["Au", "2g", 0, 0.5, 0.642], ["Au", "2g", 0, 0.5, 0.8618]], "relaxed_in": "r²SCAN", "starting_structure": "a calculated one from the Alexandria database"}, "values": {"sites": {"Au1": {"isomer_shift_mm_per_s": null, "quadrupole_splitting_mm_per_s": 1.61, "Vzz_1e21_V_per_m2": 15.2, "asymmetry": 0, "Vzz_axis": "along c"}, "Au2": {"isomer_shift_mm_per_s": null, "quadrupole_splitting_mm_per_s": 1.19, "Vzz_1e21_V_per_m2": 11.2, "asymmetry": 0, "Vzz_axis": "along c"}, "Au3": {"isomer_shift_mm_per_s": null, "quadrupole_splitting_mm_per_s": 1.07, "Vzz_1e21_V_per_m2": 10.1, "asymmetry": 0, "Vzz_axis": "along c"}, "Au4": {"isomer_shift_mm_per_s": null, "quadrupole_splitting_mm_per_s": -2.79, "Vzz_1e21_V_per_m2": -26.3, "asymmetry": 0.06, "Vzz_axis": "along c (towards a neighbouring Au)"}, "Au5": {"isomer_shift_mm_per_s": null, "quadrupole_splitting_mm_per_s": -3.17, "Vzz_1e21_V_per_m2": -29.9, "asymmetry": 0.03, "Vzz_axis": "along c (towards a neighbouring Au)"}}}, "ground_state": {"method": "r²SCAN", "program": "our DFT code", "energy_above_hull_meV_per_atom": 65, "magnetic_order": "none"}, "repeats": [{"of": "a Mössbauer calculation", "report": ["Where the record gives no value, any figure that this repeat has for it isn't a value either.", "Mössbauer parameters of ¹⁹⁷Au, by VASP in r²SCAN, for the crystal at rest and without moments. Every atom is held where it was in our DFT code's calculation of the quadrupole splitting.", "Au1: quadrupole splitting +1.65 mm/s, from Vzz = +15.6 along c and η = 0.", "Au2: quadrupole splitting +1.17 mm/s, from Vzz = +11.0 along c and η = 0.", "Au3: quadrupole splitting +1.05 mm/s, from Vzz = +9.88 along c and η = 0.", "Au4: quadrupole splitting −3.01 mm/s, from Vzz = −28.3 along c (towards a neighbouring Au) and η = 0.05.", "Au5: quadrupole splitting −3.39 mm/s, from Vzz = −32.0 along c (towards a neighbouring Au) and η = 0.00.", "The isomer shift isn't repeated, since VASP gives no density at a nucleus.", "Vzz is in 10²¹ V/m², and the splitting is for Q = +547 mb.", "Spin–orbit coupling is left out, which can move the gradients at and beside Au.", "The number of sites follows from the structure, which the repeat holds, so it isn't checked.", "In our repeats of about 150 crystals, VASP's gradients of over 10²¹ V/m² at Os to Hg differed in size from those of our DFT code by a median 19%, and were the larger four times in five."]}], "notes_on_the_results": {"notes": ["The parameters are for atoms at rest. Velocities are for the γ ray of 77.3 keV. The splitting has the sign of eQVzz, for the ground level's tabulated quadrupole moment Q of +547 mb (Stone, IAEA, INDC(NDS)-0833, 2021). A site's number counts its element's sites in the structure's order.", "At Au1 the isomer shift comes out as +1.89 mm/s.", "At Au2 the isomer shift comes out as +1.91 mm/s.", "At Au3 the isomer shift comes out as +2.00 mm/s.", "At Au4 the isomer shift comes out as +3.73 mm/s.", "At Au5 the isomer shift comes out as +3.85 mm/s.", "By Löwdin's projections in our DFT code, Au1's d orbitals hold 9.76 electrons, and dxy + dx²−y² − (dxz + dyz)/2 − dz² is 0.00, with z along the axis of Vzz; Au4's d orbitals hold 9.73 electrons, and dxy + dx²−y² − (dxz + dyz)/2 − dz² is +0.02, with z along the axis of Vzz; Au5's d orbitals hold 9.72 electrons, and dxy + dx²−y² − (dxz + dyz)/2 − dz² is +0.02, with z along the axis of Vzz. These counts move charge from anions to cations, so they compare only between sites with like neighbours, and to about 0.03 electron. A positive imbalance makes Vzz more positive, but uneven p orbitals, which aren't counted, often outweigh it.", "The isomer shift is against a source in Pt, from the density at the nucleus by a straight line that is fitted to the measured shifts of 12 sites. It misses those by nearly a fifth of their range, so the shift isn't given as a value."]}, "run_times": {"this_property": ["Our DFT code, r²SCAN single point with electric field gradients (10 atoms, 1,690 k-points): 2.2 min on 4 vCPUs (Intel Xeon).", "Our DFT code, r²SCAN single point with electric field gradients on a coarser k-mesh as a check (10 atoms, 800 k-points): 58 s on 4 vCPUs (Intel Xeon).", "Our DFT code, r²SCAN single point (10 atoms, 384 k-points): 1.9 min on 4 vCPUs (Intel Xeon).", "Together these used 21 vCPU-minutes."]}}